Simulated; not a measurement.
{"formula": "C9H8N2S5", "space_group": "P-1", "property": "effective masses", "method": {"name": "r²SCAN+rVV10 without spin–orbit coupling or phonons, as the bare bands' conductivity masses, averaged over each edge's carriers at 300 K", "program": "The DFT code and BoltzTraP2 26.3.1"}, "notes": ["A carrier's mass is the harmonic mean over directions.", "The distance to the next band is the least at one k-point, among the states within 0.1 eV of the edge.", "Values are capped at 50 mₑ. A heavier mass is only rough, and the interpolation's noise can make it far too light.", "Coordinates of k are in the reciprocal axes of the conventional cell.", "The remaining notes are on the crystal's structure and ground state.", "In a crystal of molecules, the gap in r²SCAN+rVV10 was typically 35 to 45% narrower than by G₀W₀ in our tests."], "structure": {"cell": {"a": 7.959, "b": 8.876, "c": 9.328, "alpha": 91.25, "beta": 112, "gamma": 92.17}, "sites": [["C", "2i", 0.0257, 0.4128, 0.2665], ["C", "2i", 0.0457, 0.244, 0.2457], ["C", "2i", 0.1235, 0.558, 0.6853], ["C", "2i", 0.244, 0.1727, 0.8303], ["C", "2i", 0.3344, 0.383, 0.0239], ["C", "2i", 0.3402, 0.1749, 0.5063], ["C", "2i", 0.3708, 0.862, 0.2913], ["C", "2i", 0.3999, 0.2579, 0.9605], ["C", "2i", 0.4375, 0.1158, 0.6488], ["H", "2i", 0.0012, 0.4664, 0.1564], ["H", "2i", 0.0832, 0.8107, 0.8299], ["H", "2i", 0.1429, 0.225, 0.191], ["H", "2i", 0.1498, 0.4663, 0.3517], ["H", "2i", 0.1447, 0.1229, 0.8727], ["H", "2i", 0.1738, 0.2468, 0.7371], ["H", "2i", 0.4656, 0.1813, 0.0533], ["H", "2i", 0.5023, 0.3026, 0.9185], ["N", "2i", 0.2436, 0.5358, 0.648], ["N", "2i", 0.2776, 0.4813, 0.0725], ["S", "2i", 0.1081, 0.1419, 0.4229], ["S", "2i", 0.2161, 0.92, 0.128], ["S", "2i", 0.2904, 0.7604, 0.4104], ["S", "2i", 0.325, 0.0161, 0.7499], ["S", "2i", 0.4597, 0.2774, 0.4182]], "relaxed_in": "r²SCAN+rVV10", "starting_structure": "a measured one from the Crystallography Open Database"}, "values": {"electron_mass_mₑ": 6.9, "electron_masses_by_direction_mₑ": {"along a": 2.4, "at 17° from [011]": "over 50", "at 14° from [01−1]": "over 50"}, "electron_density_of_states_mass_mₑ": 8.8, "effective_density_of_conduction_states_at_300_K_per_cm3": 6.5e+20, "conduction_bottom_at": "zone-boundary point k = (0, 0.5, −0.5)", "distance_to_the_next_conduction_band_eV": 0.23, "hole_mass_mₑ": 7.6, "hole_masses_by_direction_mₑ": {"along [101]": 3.7, "at 9° from [10−1]": 8.8, "normal to the ac plane": "over 50"}, "hole_density_of_states_mass_mₑ": 9.8, "effective_density_of_valence_states_at_300_K_per_cm3": 7.7e+20, "valence_top_at": "zone-boundary point k = (0.5, 0, 0)", "distance_to_the_next_valence_band_eV": 0.03}, "ground_state": {"method": "r²SCAN+rVV10", "program": "dft", "energy_above_hull_meV_per_atom": 276, "magnetic_order": "none"}, "notes_on_the_results": {"notes": ["Electrons, whose edge lies at the zone-boundary point k = (0, 0.5, −0.5): 2.44 mₑ along a, 63 at 17° from [011] and 92 at 14° from [01−1], with a harmonic mean of 6.88. Their density-of-states mass, with all bands and valleys, is 8.76 mₑ. At the edge's own wavevector, the next band lies 0.30 eV higher. Among the states within 0.1 eV of the edge, that vertical distance falls to about 0.23 eV.", "Holes, whose edge lies at the zone-boundary point k = (0.5, 0, 0): 3.71 mₑ along [101], 8.75 at 9° from [10−1] and 77 normal to the ac plane, with a harmonic mean of 7.55. Their density-of-states mass, with all bands and valleys, is 9.84 mₑ. At the edge's own wavevector, the next band lies 0.13 eV lower. Among the states within 0.1 eV of the edge, that vertical distance falls to about 0.03 eV."], "on_the_method": {"known_error": "We have no test on crystals of molecules or on bands as narrow as its electrons' and holes', whose masses depend strongly on the functional, and whose real carriers often hop as small polarons."}}, "run_times": {"this_property": ["r²SCAN+rVV10 single point with band energies, 5 runs (48 atoms, 3×3×3 k-mesh): from 15 s (bands at 2 k-points) to 77 s (bands at 320 k-points) on 16 vCPUs (Intel Xeon), summing to 3.8 min.", "BoltzTraP2, band interpolation and Boltzmann transport (48 atoms, 7 bands, 329 irreducible k-points): 3 s on 4 vCPUs (AMD EPYC).", "Together these used 62 vCPU-minutes."]}}